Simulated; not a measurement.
{"material": "amorphous Ni₄₄Au₃₁B₁₈P₇", "nominal_atomic_percent": {"Au": 31.0, "B": 18.0, "Ni": 44.0, "P": 7.0}, "how_its_cells_were_made": "The learned potential PET-MAD-S 1.6 cooled 6 melts of about 100 atoms (starting temperature 3500 to 3900 K) at 97 to 110 K/ps, with its pressure corrected to DFT's, to 45% of their starting temperature, and then to 300 K in a few ps. VASP, in r²SCAN at one k-point, without spin, then relaxed each glass's atoms and volume at 0 K. So fast a quench leaves more disorder than a real glass has, and the composition may really crystallise or unmix.", "cell": "Number 1 of 6. One cell's values scatter about the glass's.", "atoms_in_the_cell": {"Au": 31, "B": 18, "Ni": 44, "P": 7}, "structure": {"method": "A learned potential's quench, relaxed in r²SCAN by VASP.", "cubic_cell_side_angstrom": 10.816, "positions_angstrom": {"Au": [[8.25, 6.04, 4.85], [6.04, 5.74, 3.12], [5.64, 5.05, 9.34], [8.72, 7.94, 2.46], [2.0, 4.98, 9.01], [4.48, 2.1, 5.89], [4.21, 4.9, 1.06], [4.14, 9.64, 7.36], [10.49, 8.55, 4.98], [0.16, 3.09, 8.49], [8.22, 1.51, 0.07], [9.97, 5.39, 2.56], [10.07, 2.27, 2.05], [1.02, 7.58, 2.51], [7.76, 0.03, 2.59], [6.06, 3.03, 0.51], [6.61, 4.09, 6.42], [1.98, 0.52, 8.27], [4.72, 7.59, 5.21], [0.44, 9.12, 10.8], [10.52, 0.79, 9.87], [4.38, 4.88, 5.11], [5.24, 10.42, 4.94], [7.57, 8.74, 5.2], [10.51, 10.09, 2.46], [5.93, 8.68, 2.95], [9.01, 7.55, 7.23], [7.48, 5.6, 0.82], [9.56, 3.98, 10.69], [10.44, 9.89, 7.66], [8.39, 5.15, 8.46]], "B": [[2.15, 9.17, 5.23], [2.51, 10.64, 4.38], [5.0, 9.39, 1.05], [2.67, 1.54, 10.69], [6.89, 10.37, 6.48], [1.38, 2.83, 2.31], [2.36, 10.57, 2.62], [9.06, 7.05, 9.44], [0.39, 3.78, 6.41], [2.39, 10.55, 10.56], [2.16, 7.21, 8.71], [0.71, 5.04, 0.13], [3.31, 6.83, 1.02], [8.43, 7.65, 0.26], [9.13, 4.14, 4.15], [5.0, 1.64, 1.9], [2.52, 1.49, 5.06], [1.42, 6.65, 7.1]], "Ni": [[3.19, 2.61, 1.52], [2.68, 9.05, 9.36], [5.21, 7.38, 0.94], [9.27, 4.03, 6.17], [3.44, 6.59, 2.99], [6.84, 9.04, 7.87], [2.62, 3.25, 3.92], [0.21, 7.31, 8.77], [7.06, 7.29, 9.66], [2.02, 4.9, 6.2], [7.82, 3.75, 2.75], [3.72, 1.11, 3.46], [4.11, 0.64, 9.65], [3.54, 6.55, 7.34], [0.29, 3.8, 4.43], [3.21, 9.02, 3.53], [1.1, 1.27, 3.65], [3.08, 8.78, 0.98], [1.2, 3.1, 0.21], [7.15, 9.07, 0.62], [1.65, 6.77, 0.01], [5.92, 0.59, 7.94], [6.99, 1.33, 5.73], [5.2, 9.19, 9.87], [5.16, 3.15, 3.12], [1.76, 8.61, 7.11], [3.82, 6.96, 9.81], [1.27, 0.08, 5.86], [5.93, 0.33, 0.65], [8.27, 0.34, 7.88], [8.87, 9.07, 9.6], [10.74, 6.0, 5.94], [3.7, 0.23, 1.25], [8.93, 2.14, 4.39], [1.72, 4.8, 1.91], [2.04, 7.2, 5.18], [1.36, 0.74, 1.16], [6.56, 6.63, 6.86], [7.14, 2.82, 8.79], [3.54, 3.13, 9.94], [1.95, 2.54, 6.58], [3.95, 4.0, 7.56], [10.13, 6.65, 0.25], [10.38, 1.78, 6.39]], "P": [[1.89, 5.35, 4.04], [4.97, 2.41, 8.53], [10.2, 0.31, 4.73], [8.36, 2.3, 7.04], [6.9, 2.0, 3.62], [5.28, 7.49, 8.31], [7.08, 10.42, 9.65]]}}, "density": {"method": "The volume that VASP's r²SCAN gave after the learned potential's quench.", "known_error": "Against 31 measured amorphous metals it was 3% high on average, and its root-mean-square error in a change was 9%.", "g_per_cm3": 11.9}, "resistivity": {"method": "Calculated by the Kubo–Greenwood formula, in r²SCAN without spin, by our plane-wave PAW DFT code, at 500 eV on a shifted 3×3×3 mesh. The formula's delta function is broadened to a half-width of 0.1 eV at 1/e of its height. The conductivity is averaged over the axes. The structure is VASP's relaxed one, with no thermal motion, so the temperature enters only by the Fermi function. Spin–orbit coupling, localisation beyond the cell, and a real sample's impurities, voids and surfaces are left out.", "known_error": "It narrowly missed our bar on 93 measured amorphous metals with under 40% of Mn, Fe and Co. It was about 10% low on average, and the root-mean-square error of the logarithm was 26% (32% among films), against 53% for one constant. By a split made afterwards, the 71 that are based on transition metals give 21% against 28%, with 83% of clearly different pairs in the right order, where our bar is 85%. All ten that measure over 300 µΩ cm came out at 0.4 to 0.7 of that. Only one of the 93 held nitrogen, and none was a boride or phosphide of an early transition metal.", "cautions": ["Some of these results are doubtful; see the notes after them."], "at_300_k_microohm_cm": 149.0, "at_other_broadenings_microohm_cm": {"0.05 eV": 160.0, "0.2 eV": 135.0, "0.4 eV": 140.0}, "notes_on_the_results": {"cautions": ["In this cell, the program found no broadening at which the conductivity is level at 300 K.", "Among the checked alloys that were calculated at 100 to 200 µΩ cm, one constant did as well as this method (22%), so a small difference from another such alloy may not be real."]}}, "density_of_states": {"method": "Our sums over the same levels, in r²SCAN without spin, by our plane-wave PAW DFT code, each broadened by exp(−x²/s²) with s = 0.15 eV, and counting both spins.", "known_error": "It wasn't checked against measurements. A measured Sommerfeld coefficient is larger than the bare one, by the electrons' coupling to vibrations and spins.", "at_the_fermi_level_per_ev_and_atom": 0.42}, "run_times": ["r²SCAN ground state and Kubo–Greenwood sums in our DFT code (100 atoms): 195 s on 16 vCPUs (AMD EPYC)."]}